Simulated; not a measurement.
{"formula": "Y3PdZn3", "space_group": "Imm2", "property": "orbital make-up of the electronic states", "method": {"name": "r²SCAN, with Löwdin's projections of the states", "program": "our DFT code", "known_error": "In our tests on 61 crystals, our DFT code and VASP agreed within 0.05 eV on a centre and 1 point on a share nine times in ten, but another choice of orbitals often changes a share by 10 to 60% of itself, and typically moves a centre by 0.1 eV, or by 0.3 for an early metal's d and 0.7 for a metal's p."}, "notes": ["Our DFT code projects the states on free atoms' orbitals, made orthogonal by Löwdin's method, and our own script averages over energy, so counts and shares are approximate.", "A shell's centre is the mean energy of the middle 80% of its filled states, over all its element's atoms, and its marks are the means around their 10% and 90% points. Its count includes its share of the bonds, so a formally empty shell has one too.", "In our tests against measurement (in arXiv:1505.05245 and arXiv:2007.11150), r²SCAN put the d states of Zn and Cd 1.6 to 3.2 eV too high.", "Energies are from the Fermi level, and states are counted down to −12 eV, or −17 for Y 4d and Zn 3d. A shell may have gaps between its marks, so its centre is a mean and needn't be a level. Weight in a distant band can pull a mark far out, and the centre too.", "Densities of states are of both spins, and are converged to about 5%, except beside narrow peaks and in dips. Those at the Fermi level are averaged over about 0.1 eV, so beside a steep edge they take in its tail.", "The rest of the states lies in shells that aren't named, such as most elements' outer s, or in no orbital, as between the atoms. Most metals' empty p shells aren't projected on, so their neighbours' counts and shares take in part of that weight.", "The d shell of Y is wide enough to take in part of the neighbours' states, so its weight in the filled states and at the Fermi level can be too high."], "caution": "The crystal's structure or ground state is in some doubt; see the notes after the results.", "structure": {"cell": {"a": 3.739, "b": 4.386, "c": 18.837}, "sites": [["Y", "2a", 0, 0, 0], ["Y", "2a", 0, 0, 0.3763], ["Y", "2b", 0, 0.5, 0.1803], ["Pd", "2b", 0, 0.5, 0.6187], ["Zn", "2a", 0, 0, 0.5436], ["Zn", "2a", 0, 0, 0.8241], ["Zn", "2b", 0, 0.5, 0.7529]], "relaxed_in": "r²SCAN", "starting_structure": "a calculated one from the Alexandria database"}, "values": {"filled_shells": {"Y 4d": {"electrons_per_atom": 2.3, "centre_eV": -1.74, "lower_mark_eV": -4.9, "upper_mark_eV": -0.2}, "Pd 4d": {"electrons_per_atom": 9.4, "centre_eV": -3.46, "lower_mark_eV": -4.3, "upper_mark_eV": -2.6}, "Zn 3d": {"electrons_per_atom": 9.9, "centre_eV": -7.28, "lower_mark_eV": -7.5, "upper_mark_eV": -7.0}}, "states_at_the_fermi_level_per_eV_per_atom": 0.77, "mean_states_per_eV_per_atom_in_ranges_from_the_fermi_level": {"−1.5 to 0 eV": 0.59, "−0.3 to 0 eV": 0.74, "0 to 0.3 eV": 0.82, "0 to 1.5 eV": 0.75}, "shares_at_the_fermi_level_percent": {"Y 4d": 64, "Pd 4d": 2, "Zn 3d": 1, "the rest": 33}, "states_at_the_fermi_level_per_eV_per_atom_of_its_element": {"Y 4d": 1.15, "Pd 4d": 0.13, "Zn 3d": 0.011}}, "ground_state": {"method": "r²SCAN", "program": "our DFT code", "energy_above_hull_meV_per_atom": 52, "magnetic_order": "ferromagnetic", "kind_of_order_is_decided_in_this_method": false}, "notes_on_the_results": {"notes": ["Within 1.5 eV of the Fermi level the density of states, per eV and atom and averaged over about 0.1 eV, is highest (0.83) at +0.25 eV. Within 1.5 eV of the Fermi level it is lowest (0.37) at −1.35 eV.", "The remaining notes are on the crystal's structure and ground state.", "The magnetic order is undecided, since a rougher run with opposed spins, which are slight within the atomic spheres, ended near or below parallel spins and wasn't followed up. DFT often gives a metal weak moments that the real one lacks, so this one's may not be real."]}, "run_times": {"this_property": ["Our DFT code, r²SCAN single point with density of states (7 atoms, 10×10×10 k-mesh, 18×18×18 k-mesh for the density of states, spin-polarised): 3.1 min on 16 vCPUs (AMD EPYC)."]}}